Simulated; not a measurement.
{"formula": "NaIn(CO3)2", "space_group": "R-3", "property": "refractive index and optical absorption", "method": {"name": "r²SCAN by independent particles, moved to HSE06's gap, without excitons, local fields, phonons or spin–orbit coupling", "program": "dft", "known_error": "In our tests on 54 crystals with direct gaps over 1.2 eV, it missed the refractive index measured below the gap by 3% on average, while Abbe numbers were about a quarter too high, and absorption near the edge was often only half the measured."}, "notes": ["Local fields, which are strong in a molecule or a molecular ion, would lower the index most along its bonds, and can halve the birefringence, though they hardly changed a carbonate's.", "Coordinates of k are in the reciprocal axes of the conventional cell.", "The remaining notes are on the crystal's structure and ground state.", "The gap in r²SCAN is typically 20 to 30% too narrow, by our tests."], "structure": {"cell": {"a": 4.867, "c": 16.334}, "sites": [["Na", "3a", 0, 0, 0], ["In", "3b", 0, 0, 0.5], ["C", "6c", 0, 0, 0.2418], ["O", "18f", 0.0143, 0.2708, 0.2428]], "relaxed_in": "r²SCAN", "starting_structure": "a calculated one from the Alexandria database"}, "values": {"refractive_index_at_long_wavelengths": 1.66, "electronic_permittivity": 2.75, "refractive_index_at_589_nm": 1.68, "refractive_index_at_589_nm_by_polarisation": {"across c": 1.74, "along c": 1.53}, "birefringence_at_long_wavelengths": 0.196, "birefringence_at_589_nm": 0.207, "abbe_number": 55, "onset_of_direct_absorption_at_1_per_μm_eV": 6.38, "onset_above_band_gap_eV": 0.92, "onset_of_direct_absorption_at_10_per_μm_eV": 6.66, "direct_absorption_at_589_nm_per_μm": 0, "efficiency_of_an_ideal_solar_cell_0.5_μm_thick_by_direct_absorption_percent": 0.0}, "ground_state": {"method": "r²SCAN", "program": "dft", "energy_above_hull_meV_per_atom": 0, "magnetic_order": "none"}, "notes_on_the_results": {"notes": ["Every transition is moved up by 1.26 eV, which makes the least direct gap 6.37 eV, as in HSE06. The band gap in HSE06 is 5.46 eV, and without phonons nothing is absorbed between the two.", "The transition across r²SCAN's least direct gap, at a point near k = (0.04, 0.04, 0), is weak: its Kane energy 2|p|²/m is 0.05 eV, as a mean over polarisations (0.01 across c and 0.13 along c). The first transition at that point whose mean Kane energy is 1 eV or more lies 0.17 eV higher.", "The polarisations' onsets lie close together: their spread, from where one reaches 1 per μm to where all do, is 0.05 eV.", "Up to 13 eV, the mean ε₂, smoothed by 0.1 eV, has peaks of 1.8 at 7.4 eV, 3.8 at 9.2 eV and 1.7 at 11.7 eV.", "The onsets share the error of HSE06's gap. In our tests on crystals other than halides to which it gave 4 to 6 eV, HSE06 missed 14 measured band gaps by 0.4 eV on average, nearly always too narrow, and 28 edges of absorption by as much, either way."]}, "run_times": {"this_property": ["HSE06 single point with band energies (10 atoms, 4×4×4 k-mesh, bands at 2 k-points): 12 s on 16 vCPUs (Intel Xeon).", "r²SCAN single point with independent-particle optics (10 atoms, 196 k-points, 60 bands, k·p interpolation between the k-points): 19 s on 4 vCPUs (AMD EPYC).", "r²SCAN single point with independent-particle optics (10 atoms, 196 k-points, 1 k-point for the optics, 18 empty bands): 8 s on 4 vCPUs (AMD EPYC).", "Together these used 5.0 vCPU-minutes."]}}